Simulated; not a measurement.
{"formula": "YB", "space_group": "P4/mmm", "property": "magnetic ground state among collinear orders", "method": {"name": "r²SCAN", "program": "dft", "known_error": "On metals with no moment on V to Ni or in an f shell in our tests, it told rightly whether a magnet has a net moment or is an antiferromagnet in 4 of 7, gave moments to 7 of 18 that have no magnetic order, and made weak magnets' moments several times too large. Its competing phases and elements may have used any of our builds. Put on one zero, their energies agreed within 0.13 meV per atom in nine of ten, but about one magnetic run in fifty ended in another state."}, "notes": ["The moments are spins alone, and a site's is that within a sphere whose radius is about 0.4 of its atom's shortest bond.", "A label such as Y2 counts that element's sites, in the structure's order.", "r²SCAN can give a metal moments that are too large, or that the real one lacks, and can choose the wrong order."], "caution": "Some of these results are doubtful; see the notes after them.", "structure": {"cell": {"a": 9.51, "c": 3.273}, "sites": [["Y", "4j", 0.332, 0.332, 0], ["Y", "4m", 0.2932, 0, 0.5], ["B", "4n", 0.0952, 0.5, 0], ["B", "4o", 0.1792, 0.5, 0.5]], "relaxed_in": "r²SCAN", "starting_structure": "a calculated one from the Alexandria database"}, "values": {"magnetic_order": "ferromagnetic", "kind_of_order_is_decided_in_this_method": true, "net_moment_μB_per_formula_unit": 0.2, "magnetisation_T": 0.062, "site_moments_μB": {"Y2": 0.1, "B2": 0.03}, "spin_polarisation_at_fermi_level_percent": -2, "list_of_orders": [{"order": "parallel spins", "energy_meV_per_magnetic_atom": 0}, {"order": "no moments", "energy_meV_per_magnetic_atom": 39}]}, "ground_state": {"method": "r²SCAN", "program": "dft", "energy_above_hull_meV_per_atom": 97}, "notes_on_the_results": {"notes": ["By their coarse meshes of k-points, the list's energies can be several meV off.", "The polarisation is averaged over about 0.1 eV, and is negative since it favours the minority spin.", "Another structure of this formula, one from Alexandria in space group Cmcm, lies 79 meV per atom below the crystal.", "This is the lowest state found from seven collinear starts. The list's distances and energies, per magnetic atom, are from rougher runs with fewer k-points, on the structure relaxed from parallel spins. With the two compared states relaxed and with the full k-points, the best other state lies 27 meV per magnetic atom higher. Most of the moment lies outside the spheres of the atoms that count as magnetic, so these energies aren't couplings between those atoms' spins. The atoms that count as magnetic here are half of the Y."]}}